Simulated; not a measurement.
{"formula": "As2Se3", "space_group": "C2/m", "property": "a dopant's or impurity's charge states, levels and formation energy", "of": {"defect": "Au on As's site", "site": ["As", "4i", 0.1153, 0, 0.4327]}, "series": ["Guests on As's site in As2Se3 (C2/m)", "Au on As's site in different crystals"], "results": {"r²SCAN+rVV10": {"method": {"name": "r²SCAN+rVV10 supercell at one k-point, searched from several starting structures in PBEsol, corrected for its size, and set against HSE06's band edges, with the energies of the states that are stable or nearly so from a larger supercell of 100 atoms at four k-points", "program": "VASP 6.6.1 for the supercells and the alignment of the band edges, and our DFT code for the host's permittivities, gap in HSE06 and competing phases, with our own scripts for the search, the relaxations and the size correction", "known_error": "As it's run here, against 33 measured levels of 4d and 5d metals on a site (21 in Si or Ge), this method was 0.18 eV off on average, or 14% of the gap (35% at worst), and mostly too high, where guessing mid-gap is 26% off. Any that it didn't find in the gap (5) count as at its edge. That passed our mark. For impurities of all sorts it missed our pass mark in Ge, since it lacked over a fifth of the levels and it often mistook the change from one guest to another: 29 levels were 24% of the gap off on average, and mostly too high. The tests of the method as it's run here weren't blind: the calculation, and our rules for which values count, were refined after results on those cases had been seen, though nothing was fitted to them. Formation energies were checked only for 8 interstitial 3d metals in Si, and were 0.43 eV (16%) from measured ones on average, and mostly too low.", "formation_energies": "They are VASP's, all raised by 0.03 eV, which is our DFT code's difference from it on single points at a charge of −2, each with its own elements. That is because VASP's PAW files here are lighter."}, "values": {"host_band_gap_in_HSE06_eV": 1.06, "stable_charges": [2, 0, -2], "transition_levels": [{"charges": "+2/0", "below_conduction_band_eV": 0.83}, {"charges": "0/-2", "above_valence_band_eV": 0.36, "below_conduction_band_eV": 0.7}], "formation_energy_with_fermi_level_at_valence_band_top_eV": {"+2": 0.55, "+1": 0.93, "0": 1.0, "-1": 1.49, "-2": 1.73}, "formation_energy_with_fermi_level_in_mid_gap_eV": 0.67, "growth_for_these_energies": {"favours_the_defect": "most", "chemical_potentials_from_elements_at_0_K_eV": {"Au": -0.18, "As": -0.31}, "in_equilibrium_with": ["elemental Se", "solid AuSe from the Materials Project"]}}, "bader_charges": {"method": "Bader's partition of r²SCAN+rVV10's density in our DFT code, on VASP's structures and spins, in units of e. They are usually much smaller than formal charges.", "by_the_cell's_charge": {"+2": {"guest": 0.19, "atom_that_it_replaces": 0.54, "nearest_neighbours": [{"element": "Se", "count": 4, "mean_charge": -0.26, "in_the_perfect_crystal": -0.4}]}, "0": {"guest": 0.16, "atom_that_it_replaces": 0.54, "nearest_neighbours": [{"element": "Se", "count": 5, "mean_charge": -0.34, "in_the_perfect_crystal": -0.4}]}, "−2": {"guest": -0.02, "atom_that_it_replaces": 0.54, "nearest_neighbours": [{"element": "As", "count": 1, "mean_charge": 0.59, "in_the_perfect_crystal": 0.54}, {"element": "Se", "count": 3, "mean_charge": -0.4, "in_the_perfect_crystal": -0.39}]}}}, "second_code": {"method": "Our DFT code repeated the stable states in r²SCAN+rVV10 as single points on VASP's structures and spins, with its own PAW files and its own energies of the elements. It then searched each for a lower electronic state, with the spin free and the atoms held. The structures, the band edges, any change in a larger supercell and any hydrogen-like estimate are taken from the first calculation, so those aren't checked.", "levels_above_valence_band": {"(+2/0)": {"dft_eV": 0.22}, "(0/−2)": {"VASP_eV": 0.36, "dft_eV": 0.37, "difference_as_percent_of_the_gap": 1.0}}, "formation_energy_from_the_elements_in_mid_gap": {"VASP_eV": 0.77, "dft_eV": 0.8, "difference_as_percent": 4.2}, "search_by_charge": {"+2": "It found no state more than 0.05 eV lower.", "0": "It found no state more than 0.05 eV lower.", "−2": "It found no state more than 0.05 eV lower."}}}, "HSE06": {"method": {"name": "HSE06 supercell at one k-point, with the atoms relaxed from where r²SCAN+rVV10 left them after a search in PBEsol, and also from where the other hybrid did, and corrected for its size, with r²SCAN+rVV10's changes of energy in a larger supercell of 100 atoms at four k-points", "program": "Our DFT code, after the semilocal runs in VASP 6.6.1, with our own scripts for the search, the relaxations and the size correction", "known_error": "As it's run here, against 33 measured levels of 4d and 5d metals on a site (21 in Si or Ge), this method was 0.12 eV off on average, or 10% of the gap (32% at worst), and mostly too high, where guessing mid-gap is 26% off. Any that it didn't find in the gap (6) count as at its edge. That passed our mark. For impurities of all sorts it missed our pass mark in Ge, since it lacked over a fifth of the levels and it often mistook the change from one guest to another: 30 levels were 24% of the gap off on average, and mostly too high. The tests of the method as it's run here weren't blind: the calculation, and our rules for which values count, were refined after results on those cases had been seen, though nothing was fitted to them."}, "values": {"host_band_gap_eV": 1.02, "stable_charges": [2, 1, 0, -2], "transition_levels": [{"charges": "+2/+1", "above_valence_band_eV": 0.16, "below_conduction_band_eV": 0.86}, {"charges": "+1/0", "above_valence_band_eV": 0.31, "below_conduction_band_eV": 0.71}, {"charges": "0/-2", "above_valence_band_eV": 0.37, "below_conduction_band_eV": 0.65}]}}, "DD-RSH-CAM": {"method": {"name": "DD-RSH-CAM supercell at one k-point, with the atoms relaxed from where r²SCAN+rVV10 left them after a search in PBEsol, and also from where the other hybrid did, and corrected for its size, with r²SCAN+rVV10's changes of energy in a larger supercell of 100 atoms at four k-points", "program": "Our DFT code, after the semilocal runs in VASP 6.6.1, with our own scripts for the search, the relaxations and the size correction", "known_error": "As it's run here, against 31 measured levels of 4d and 5d metals on a site (21 in Si or Ge), this method was 0.17 eV off on average, or 13% of the gap (32% at worst), and mostly too high, where guessing mid-gap is 25% off. Any that it didn't find in the gap (6) count as at its edge. That passed our mark. It gave no value for 2 more. For impurities of all sorts it missed our pass mark in Ge, since it lacked over a fifth of the levels and it often mistook the change from one guest to another: 30 levels were 23% of the gap off on average, and mostly too high. The tests of the method as it's run here weren't blind: the calculation, and our rules for which values count, were refined after results on those cases had been seen, though nothing was fitted to them."}, "values": {"host_band_gap_eV": 0.94, "stable_charges": [2, 1, 0, -2], "further_charges_may_be_stable": true, "transition_levels": [{"charges": "+2/+1", "above_valence_band_eV": 0.16, "below_conduction_band_eV": 0.78}, {"charges": "+1/0", "above_valence_band_eV": 0.24, "below_conduction_band_eV": 0.7}, {"charges": "0/-2", "above_valence_band_eV": 0.27, "below_conduction_band_eV": 0.66}]}}}, "formation_energy_from_the_elements_in_mid_gap": {"about": "The guest comes from its element at 0 K, and any atom that it replaces returns to its own, so no compound limits their chemical potentials. The Fermi level is in the middle of HSE06's gap, and each method has its own lowest charge there. The elements have r²SCAN's structures and magnetic orders in each method, but for weak moments and moves worth under 0.05 eV, and any change that r²SCAN found in a larger supercell is added in each. Unless it's noted otherwise, the r²SCAN and rev-vdW-DF2 values are VASP's, shifted by our DFT code's difference from it on single points in r²SCAN. The HSE06 value comes from the same code and supercells as its levels, with no dispersion forces. The rev-vdW-DF2 value comes from single points in VASP on r²SCAN's structures and spins, at each charge within 0.5 eV of the lowest in r²SCAN. HSE06's and rev-vdW-DF2's formation energies haven't been checked against measurements.", "r²SCAN+rVV10": {"program": "VASP, shifted towards our DFT code", "charge": -2, "energy_eV": 0.8}, "HSE06": {"program": "our DFT code", "charge": -2, "energy_eV": 0.69, "by_charge_with_fermi_level_at_valence_band_top_eV": {"+2": 0.5, "+1": 0.66, "0": 0.97, "−2": 1.71}}, "rev-vdW-DF2": {"program": "VASP, shifted towards our DFT code", "charge": -2, "energy_eV": 1.09}, "agreement": {"on_the_sign": "they agree", "spread_eV": 0.4, "spread_as_percent_of_the_mean_size": 47}}, "explaining_quantities": {"about": "These are for the first supercell, and the charges that came out stable, except those whose energy is only an estimate. Each functional relaxes from the last one's structure, and stops once it's predicted to gain under 8 meV more (16 in r²SCAN, after its first step), so distances may be a few hundredths of an Å off its own minimum, or still the last one's. One k-point can split bonds that should be equal, by as much as 6% for a soft centre in a narrow gap, and so a splitting of that size doesn't show a real distortion. A guest's move off its site may be false too. Orbitals are Kohn–Sham ones at the supercell's one k-point, which misses the band edges, and count from that functional's own valence-band top with no correction for the cell's charge, so they aren't transition levels. The nearest atoms needn't all be bonded.", "host_band_edges_on_r²SCAN+rVV10's_structure_with_the_mean_potentials_aligned": {"r²SCAN+rVV10": {"valence_band_top_eV": 0.0, "conduction_band_bottom_eV": 0.74}, "HSE06": {"conduction_band_bottom_eV": 0.91}}, "host_static_permittivity_in_r²SCAN_principal_values": [13.2, 77.5, 100.7], "r²SCAN+rVV10": {"moments_and_shares": "within VASP's atomic spheres", "nearest_atoms_of_the_replaced_atom_Å": {"Se": [2.4, 2.51, 2.51]}, "by_charge": {"+2": {"nearest_atoms_Å": {"Se": [2.54, 2.54, 2.55, 2.55]}, "guest_off_its_site_Å": 0.55, "largest_move_of_a_host_atom_Å": 1.25, "the_cell's_moment_μB": 0, "highest_filled_orbital": {"eV": -0.19, "percent_on_the_guest": 1}, "lowest_empty_orbital": {"eV": 0.6, "percent_on_the_guest": 28}}, "0": {"nearest_atoms_Å": {"Se": [2.57, 2.57, 2.57, 2.57, 2.98]}, "guest_off_its_site_Å": 0.62, "largest_move_of_a_host_atom_Å": 0.55, "the_cell's_moment_μB": 0, "highest_filled_orbital": {"eV": -0.11, "percent_on_the_guest": 4}, "lowest_empty_orbital": {"eV": 0.48, "percent_on_the_guest": 27}}, "-2": {"nearest_atoms_Å": {"Se": [2.44, 2.45, 2.91], "As": [2.8]}, "guest_off_its_site_Å": 1.07, "largest_move_of_a_host_atom_Å": 0.47, "the_cell's_moment_μB": 0, "highest_filled_orbital": {"eV": -0.07, "percent_on_the_guest": 5}, "lowest_empty_orbital": {"eV": 1.24, "percent_on_the_guest": 2}}}}, "HSE06": {"moments_and_shares": "Hirshfeld's and Voronoi's, in our DFT code", "nearest_atoms_of_the_replaced_atom_Å": {"Se": [2.38, 2.49, 2.49]}, "by_charge": {"+2": {"nearest_atoms_Å": {"Se": [2.52, 2.51, 2.53, 2.53]}, "guest_off_its_site_Å": 0.6, "largest_move_of_a_host_atom_Å": 1.31, "the_cell's_moment_μB": 0, "highest_filled_orbital": {"eV": -0.22, "percent_on_the_guest": 1}, "lowest_empty_orbital": {"eV": 1.03, "percent_on_the_guest": 19}}, "+1": {"nearest_atoms_Å": {"Se": [2.57, 2.58, 2.69, 2.71]}, "guest_off_its_site_Å": 0.44, "largest_move_of_a_host_atom_Å": 1.28, "the_cell's_moment_μB": 1, "highest_filled_orbital": {"eV": 0.18, "percent_on_the_guest": 16}, "lowest_empty_orbital": {"eV": 0.97, "percent_on_the_guest": 21}}, "0": {"nearest_atoms_Å": {"Se": [2.53, 2.53, 2.54, 2.54, 3.01]}, "guest_off_its_site_Å": 0.66, "largest_move_of_a_host_atom_Å": 0.59, "the_cell's_moment_μB": 0, "highest_filled_orbital": {"eV": -0.18, "percent_on_the_guest": 2}, "lowest_empty_orbital": {"eV": 0.93, "percent_on_the_guest": 19}}, "-2": {"nearest_atoms_Å": {"Se": [2.43, 2.43, 2.98], "As": [2.95]}, "guest_off_its_site_Å": 1.11, "largest_move_of_a_host_atom_Å": 0.51, "the_cell's_moment_μB": 0, "highest_filled_orbital": {"eV": -0.12, "percent_on_the_guest": 2}, "lowest_empty_orbital": {"eV": 1.61, "percent_on_the_guest": 1}}}}, "DD-RSH-CAM": {"moments_and_shares": "Hirshfeld's and Voronoi's, in our DFT code", "nearest_atoms_of_the_replaced_atom_Å": {"Se": [2.39, 2.5, 2.5]}, "by_charge": {"+2": {"nearest_atoms_Å": {"Se": [2.54, 2.54, 2.55, 2.55]}, "guest_off_its_site_Å": 0.58, "largest_move_of_a_host_atom_Å": 1.3, "the_cell's_moment_μB": 0, "highest_filled_orbital": {"eV": -0.21, "percent_on_the_guest": 0}, "lowest_empty_orbital": {"eV": 0.85, "percent_on_the_guest": 18}}, "+1": {"nearest_atoms_Å": {"Se": [2.6, 2.6, 2.71, 2.74]}, "guest_off_its_site_Å": 0.41, "largest_move_of_a_host_atom_Å": 1.27, "the_cell's_moment_μB": 1, "moment_on_the_guest_μB": 0.2, "highest_filled_orbital": {"eV": 0.09, "percent_on_the_guest": 12}, "lowest_empty_orbital": {"eV": 0.8, "percent_on_the_guest": 19}}, "0": {"nearest_atoms_Å": {"Se": [2.56, 2.56, 2.57, 2.57, 3.03]}, "guest_off_its_site_Å": 0.64, "largest_move_of_a_host_atom_Å": 0.6, "the_cell's_moment_μB": 0, "highest_filled_orbital": {"eV": -0.16, "percent_on_the_guest": 2}, "lowest_empty_orbital": {"eV": 0.73, "percent_on_the_guest": 17}}, "-2": {"nearest_atoms_Å": {"Se": [2.45, 2.45, 2.97], "As": [2.94]}, "guest_off_its_site_Å": 1.08, "largest_move_of_a_host_atom_Å": 0.5, "the_cell's_moment_μB": 0, "highest_filled_orbital": {"eV": -0.11, "percent_on_the_guest": 2}, "lowest_empty_orbital": {"eV": 1.52, "percent_on_the_guest": 1}}}}}, "structure": {"host": {"relaxed_in": "r²SCAN+rVV10", "relaxed_by": "our DFT code", "cell": {"a": 13.681, "b": 3.733, "c": 9.505, "beta": 94.74}, "sites": [["As", "4i", 0.1153, 0, 0.4327], ["As", "4i", 0.2954, 0, 0.8623], ["Se", "4i", 0.131, 0, 0.966], ["Se", "4i", 0.2728, 0, 0.3345], ["Se", "4i", 0.4666, 0, 0.7111]], "starting_structure": "a measured one from the Crystallography Open Database"}, "defect_in_r²SCAN+rVV10": {"supercell_vectors_Å": [[-0.808, 0.0, 9.471], [6.841, -9.333, 0.016], [6.841, 9.333, 0.016]], "the_16_nearest_atoms_from_the_guest_by_charge_Å": {"+2": [["Se", -1.12, -1.7, -1.51], ["Se", -1.12, 1.7, -1.51], ["Se", 1.0, -1.78, 1.54], ["Se", 1.0, 1.78, 1.54], ["Se", 3.13, 0.01, -1.46], ["As", -3.57, 0.0, 0.89], ["As", -0.24, 3.7, -0.33], ["As", -0.25, -3.7, -0.33], ["As", 1.22, -1.84, -3.12], ["As", 1.22, 1.85, -3.12], ["As", 3.37, 1.82, 0.82], ["As", 3.37, -1.82, 0.82], ["Se", -2.63, -1.86, 2.26], ["Se", -2.63, 1.86, 2.26], ["As", 1.83, 0.0, 3.69], ["Se", 1.98, -3.77, -1.3]], "0": [["Se", 0.93, 1.82, 1.55], ["Se", 0.93, -1.82, 1.55], ["Se", -1.11, -1.73, -1.55], ["Se", -1.1, 1.73, -1.55], ["Se", 2.42, 0.0, -1.74], ["As", -3.47, 0.0, 0.77], ["As", 1.25, 1.75, -3.06], ["As", 1.24, -1.76, -3.07], ["As", -0.18, 3.77, -0.44], ["As", -0.19, -3.77, -0.44], ["As", 3.27, 1.84, 0.71], ["As", 3.28, -1.84, 0.71], ["Se", -2.54, -1.89, 2.15], ["Se", -2.54, 1.89, 2.15], ["As", 1.77, 0.0, 3.68], ["Se", 2.04, 3.72, -1.41]], "-2": [["Se", -0.3, -2.27, -0.86], ["Se", -0.3, 2.27, -0.86], ["As", -2.3, 0.0, 1.59], ["Se", 2.88, 0.0, -0.36], ["As", 2.36, -1.78, -2.03], ["As", 2.36, 1.78, -2.03], ["Se", -1.96, 0.0, -3.31], ["Se", -1.32, -1.87, 3.1], ["Se", -1.32, 1.87, 3.1], ["As", 0.84, 3.83, 0.56], ["As", 0.85, -3.83, 0.56], ["Se", 2.22, -1.83, 2.77], ["Se", 2.22, 1.83, 2.78], ["Se", -3.53, 1.89, -0.23], ["Se", -3.53, -1.89, -0.23], ["Se", 1.47, 0.0, -3.79]]}}}, "notes": {"on all the methods": ["Charges from +2 to −2 were calculated, in a supercell of 50 atoms whose images lie 9.5 Å apart. There, at one mean-value k-point, away from Γ, VASP relaxed 98 defect structures with PBEsol, and then, with r²SCAN+rVV10, the best at each charge that the defect held. A relaxation stops, often at its first step in the second functional, once it is predicted to gain under 4 meV more in the first or 8 meV in the second (16 after its first step), and that gain is counted. One that runs out of steps may have up to 50 meV left. The size correction (after Kumagai and Oba) uses a static permittivity of 13 to 101 by axis. Of the structures in PBEsol, 36 began from random distortions on the reported site, at charges of +2, +1, 0, −1 and −2, and three of these came to no usable end. Where PBEsol left other forms near the best there, the lowest few were relaxed in r²SCAN+rVV10 too. Last, six in PBEsol began from the best structure of a nearby charge. That stage found no clearly lower state that is counted. Each of two sites of As had its own search through the charges. The numbers here are for the site As1, on which the defect costs least in r²SCAN+rVV10, to within 0.1 eV, in mid-gap.", "The levels on the other site are only for information, and are from r²SCAN+rVV10's energies in the first supercell, counted from HSE06's valence-band top. On As2 it costs 0.02 eV more in mid-gap, and has (+2/0) at 0.12 eV; (0/−2) at 0.50 eV, though that isn't settled. On As2 the levels aren't settled, since no sure result came of the search for a distortion that traps a hole at the neutral defect. So a lower state on another site may have been missed.", "An electron that might trap itself beside it wasn't sought.", "Only the nearest neighbours are listed, so longer bonds may be left out.", "An element's sites are numbered in the order in which the structure lists them.", "Every value leaves out spin–orbit coupling, which in r²SCAN+rVV10 hardly changes the host's gap. It is strong in the 5d shell of Au, so any level or spin that involves that shell is less sure.", "The host was relaxed with its symmetry kept. On a coarser k-mesh that both codes took, VASP's gap with the supercell's PAW files differs from our DFT code's in HSE06 by −0.013 eV (−1.2%), and in DD-RSH-CAM by +0.009 eV (+0.9%).", "DD-RSH-CAM's share of exact exchange comes from the electronic permittivity in r²SCAN, and wasn't made self-consistent. Fitted to the screening in the random-phase approximation on r²SCAN's bands, its inverse range is 1.22 Å⁻¹.", "The search can still miss a lower structure. In 91 settled defects of a random sample, twelve further random starting structures at each charge that they held lowered the least energy at some Fermi level by over 0.1 eV in 11, in r²SCAN's first supercell. The median of those falls was 0.4 eV (17% of the gap), and the largest 1.9 eV. Counting unstable charges too, 27 of 424 states fell by over 0.1 eV. This record's values include no such further random structures.", "To scale any error here, 0.1 eV is 9.4% of this crystal's gap in HSE06. The tests and other runs of ours that the methods' notes cite mostly used earlier builds of the programs."], "on r²SCAN+rVV10": ["Aligned by the mean electrostatic potential, HSE06's valence-band top lies 0.15 eV below r²SCAN+rVV10's, and its conduction-band bottom 0.17 eV above r²SCAN+rVV10's, whose gap is 0.74 eV with the supercell's settings. Unless it is said below, a deep level stays put while those edges move, so its depth changes by that edge's shift.", "With r²SCAN+rVV10, VASP also relaxed the states that are stable or nearly so in a larger supercell, of 100 atoms whose images lie 13.7 Å apart, and corrected them likewise. That changed their energies by +0.44 eV at +2, +0.29 eV at +1, +0.25 eV at 0, +0.17 eV at −1 and +0.15 eV at −2. In that cell they and the perfect crystal were last relaxed with four k-points in place of one, which by itself changed their energies by up to 0.04 eV. The results include those changes, while the structures and the relaxation that follows a capture are the first cell's. Any other charge takes the change of the nearest one that was repeated. Counting from the valence-band top, the first cell alone gave (+2/0) at 0.32 eV; (0/−2) at 0.42 eV. A still larger cell might move the formation energy by up to as much again, either way.", "The level (+2/0) takes more than one electron at once (negative U), and there the charge +1 lies 0.15 eV higher. The level (0/−2) takes more than one electron at once (negative U), and there the charge −1 lies 0.12 eV higher.", "At a charge of 0, it has 5 Se at 2.57 to 2.98 Å, where As had 3 Se at 2.42 to 2.52 Å, and lies 0.6 Å off the site. At a charge of +2, it has 4 Se at 2.54 Å, where As had 3 Se at 2.42 to 2.52 Å (of which 1 Se is now 3.45 Å away), and lies 0.6 Å off the site, and one Se atom has moved 1.3 Å away from the defect's site, and two Se have formed a bond of 2.35 Å. At a charge of −2, it has 3 Se at 2.44 to 2.91 Å and 1 As at 2.80 Å, where As had 3 Se at 2.42 to 2.52 Å, and lies 1.1 Å off the site.", "At a charge of 0 the defect can capture an electron from the conduction-band bottom, which frees 0.58 eV. The atoms then move, by 4.0 amu^½ Å in mass-weighted distance, and give 0.19 eV to phonons, so the emission peaks at 0.39 eV. Of that relaxation, 0.06 eV is the correction for the cell's size, mostly for the ions' polarisation beyond it. The motion and its forces are only those within the cell. By the forces that set off that motion, the phonons' mean energy is 19 meV, and so the Huang–Rhys factor is 9.7. That makes the band 0.14 eV wide at half its height in the cold, and 0.24 eV at 300 K. The two states' parabolas cross 0.20 eV up, which is the classical barrier to capture without light. Any error in HSE06's gap passes into these energies. This capture is at the level (0/−1), 0.49 eV above the valence-band top and 0.58 eV below the conduction-band bottom. That isn't among the levels above, since the state at a charge of −1 misses being stable by 0.12 eV where it comes nearest. In that state, with one unpaired electron and 53% of the atoms' spin on one Au and two Se, it has 5 Se at 2.66 to 2.90 Å, where As had 3 Se at 2.42 to 2.52 Å, and lies 0.5 Å off the site. Stiff modes rule the phonons' mean energy, so the Huang–Rhys factor is a lower bound. This isn't the light of a transition within Au's own d or f shells, which wasn't calculated. In our tests of an earlier version of this method in GaN, emission peaks were 0.15 to 0.9 eV too low, or 4 to 26% of its gap.", "Where Au has a partly filled d or f shell, its levels are less sure, since r²SCAN misplaces such a shell. That near the valence-band top, and at so high a charge, (+2/0) may not lie in the gap at all, given the error of the correction for the cell's size.", "With the Fermi level less than 0.20 eV below the conduction-band bottom its energy is below zero, so it would form until it had pushed the Fermi level back.", "The chemical potentials rest on energies at 0 K in r²SCAN+rVV10, by our DFT code, of the elements, the host and any competing phases, each relaxed within its symmetry and searched for lower magnetic states in small cells. Those phases were picked from lists of known and predicted crystals by earlier calculations and learned potentials' estimates, so one may have been missed. Unmeasured cells that seem to be only the host with a little of the guest weren't counted."], "on HSE06": ["Our DFT code then relaxed the perfect cell and six of the defect's structures in HSE06, on the same lattice but without dispersion forces. The perfect cell's atoms moved by up to 0.03 Å, which gained 0.09 eV, and the defect's structures were given the same moves beforehand. The valence-band top and the gap of 1.02 eV are HSE06's by our DFT code for the crystal's own cell, whose atoms were relaxed likewise, but on a k-mesh and with its symmetry kept. That narrowed the gap by 0.04 eV.", "At each structure's end our DFT code searched for a lower electronic state, with the net spin free. The atoms were held in that search, so it can miss a state that is lower only once they have moved. For the states that count it found none more than 0.03 eV lower.", "At a charge of +1 the defect was also relaxed from the structure and spin that it has in DD-RSH-CAM, which gave no clearly lower state that it holds tightly.", "With r²SCAN+rVV10, VASP also relaxed the states that are stable or nearly so in a larger supercell, of 100 atoms whose images lie 13.7 Å apart, and corrected them likewise. That changed their energies by +0.44 eV at +2, +0.29 eV at +1, +0.25 eV at 0, +0.17 eV at −1 and +0.15 eV at −2. In that cell they and the perfect crystal were last relaxed with four k-points in place of one, which by itself changed their energies by up to 0.04 eV. HSE06 wasn't run in that cell, and its energies at those charges are given the same changes. Any other charge takes the change of the nearest one that was repeated.", "As the Fermi level rises through the gap, the defect's charge goes from +2 to +1, then 0, then −2. (+2/+1) lies 0.16 eV above the valence-band top and 0.86 eV below the conduction-band bottom. (+1/0) lies 0.31 eV above the valence-band top and 0.71 eV below the conduction-band bottom. (0/−2) lies 0.37 eV above the valence-band top and 0.65 eV below the conduction-band bottom. It takes more than one electron at once (negative U), and there the charge −1 lies 0.15 eV higher.", "Counting from the valence-band top, the study from r²SCAN+rVV10's energies, in HSE06's gap of 1.06 eV on r²SCAN's structure, has (+2/0) at 0.23 eV; (0/−2) at 0.36 eV.", "At a charge of 0, it has 5 Se at 2.53 to 3.01 Å, where As had 3 Se at 2.40 to 2.51 Å, and lies 0.7 Å off the site. At a charge of +1, with one unpaired electron and 75% of the atoms' spin on one Au and four Se, it has 4 Se at 2.57 to 2.71 Å, where As had 3 Se at 2.40 to 2.51 Å (of which 1 Se is now 3.43 Å away), and lies 0.4 Å off the site, and one Se atom has moved 1.3 Å away from the defect's site, and two Se have formed a bond of 2.38 Å. At a charge of +2, it has 4 Se at 2.52 Å, where As had 3 Se at 2.40 to 2.51 Å (of which 1 Se is now 3.47 Å away), and lies 0.6 Å off the site, and one Se atom has moved 1.3 Å away from the defect's site, and two Se have formed a bond of 2.32 Å. At a charge of −2, it has 2 Se at 2.43 Å and 1 As at 2.95 Å, where As had 3 Se at 2.40 to 2.51 Å (of which 1 Se is now 2.98 Å away), and lies 1.1 Å off the site.", "The defect's own relaxation in HSE06 gained 0.05 eV at +2, 0.35 eV at +1, 0.04 eV at 0, 0.04 eV at −1 and 0.07 eV at −2.", "The following capture's numbers are only for information, and aren't settled, since one of its two states isn't counted as stable. At a charge of −1 the defect can capture a hole from the valence-band top, which frees 0.52 eV. The atoms then move, by 4.3 amu^½ Å in mass-weighted distance, and give 0.29 eV to phonons, so the emission peaks at 0.23 eV. Of that relaxation, 0.05 eV is the correction for the cell's size, mostly for the ions' polarisation beyond it. The motion and its forces are only those within the cell. By the forces that set off that motion, the phonons' mean energy is 14 meV, and so the Huang–Rhys factor is 20. That makes the band 0.15 eV wide at half its height in the cold, and 0.29 eV at 300 K. The two states' parabolas cross 0.05 eV up, which is the classical barrier to capture without light. Any error in HSE06's gap passes into these energies. This capture is at the level (0/−1), 0.52 eV above the valence-band top and 0.50 eV below the conduction-band bottom. That isn't among the levels above, since the state at a charge of −1 misses being stable by 0.15 eV where it comes nearest. In that state, with one unpaired electron and 71% of the atoms' spin on one Au and four Se, it has 5 Se at 2.64 to 2.92 Å, where As had 3 Se at 2.40 to 2.51 Å, and lies 0.5 Å off the site.", "Where Au has a partly filled d or f shell, its levels are less sure, since its starting structures and spins come from semilocal functionals, and a hybrid too can misplace such a shell. That near the valence-band top, and at so high a charge, (+2/+1) may not lie in the gap at all, given the error of the correction for the cell's size.", "The charge +1 is stable by only 0.07 eV, which is within this method's error, so it may not be stable at all."], "on DD-RSH-CAM": ["Our DFT code then relaxed the perfect cell and six of the defect's structures in DD-RSH-CAM, on the same lattice but without dispersion forces. The perfect cell's atoms moved by up to 0.02 Å, which gained 0.05 eV, and the defect's structures were given the same moves beforehand. The valence-band top and the gap of 0.94 eV are DD-RSH-CAM's by our DFT code for the crystal's own cell, whose atoms were relaxed likewise, but on a k-mesh and with its symmetry kept. That narrowed the gap by 0.02 eV. DD-RSH-CAM's share of exact exchange falls from 100% at short range to 6% at long range, which is the inverse of the crystal's electronic permittivity, and is half way between at 0.4 Å.", "At each structure's end our DFT code searched for a lower electronic state, with the net spin free. The atoms were held in that search, so it can miss a state that is lower only once they have moved. For the states that count it found none more than 0.03 eV lower.", "At a charge of +1 the defect was also relaxed from the structure and spin that it has in HSE06, which gave the state that counts, whose gain on relaxing is from there.", "With r²SCAN+rVV10, VASP also relaxed the states that are stable or nearly so in a larger supercell, of 100 atoms whose images lie 13.7 Å apart, and corrected them likewise. That changed their energies by +0.44 eV at +2, +0.29 eV at +1, +0.25 eV at 0, +0.17 eV at −1 and +0.15 eV at −2. In that cell they and the perfect crystal were last relaxed with four k-points in place of one, which by itself changed their energies by up to 0.04 eV. DD-RSH-CAM wasn't run in that cell, and its energies at those charges are given the same changes. Any other charge takes the change of the nearest one that was repeated.", "As the Fermi level rises through the gap, the defect's charge goes from +2 to +1, then 0, then −2. (+2/+1) lies 0.16 eV above the valence-band top and 0.78 eV below the conduction-band bottom. (+1/0) lies 0.24 eV above the valence-band top and 0.70 eV below the conduction-band bottom. (0/−2) lies 0.27 eV above the valence-band top and 0.66 eV below the conduction-band bottom. It takes more than one electron at once, but there the charge −1 lies 0.10 eV higher, so near that a negative U isn't shown.", "Counting from the valence-band top, the study from r²SCAN+rVV10's energies, in HSE06's gap of 1.1 eV, has (+2/0) at 0.23 eV; (0/−2) at 0.36 eV. That puts (+2/0) 0.83 eV and (0/−2) 0.70 eV below HSE06's conduction-band bottom.", "At a charge of 0, it has 5 Se at 2.56 to 3.03 Å, where As had 3 Se at 2.41 to 2.51 Å, and lies 0.6 Å off the site. At a charge of +1, with one unpaired electron and 73% of the atoms' spin on one Au and four Se, it has 4 Se at 2.60 to 2.74 Å, where As had 3 Se at 2.41 to 2.51 Å (of which 1 Se is now 3.46 Å away), and lies 0.4 Å off the site, and one Se atom has moved 1.3 Å away from the defect's site, and two Se have formed a bond of 2.39 Å. At a charge of +2, it has 4 Se at 2.55 Å, where As had 3 Se at 2.41 to 2.51 Å (of which 1 Se is now 3.48 Å away), and lies 0.6 Å off the site, and one Se atom has moved 1.3 Å away from the defect's site, and two Se have formed a bond of 2.33 Å. At a charge of −2, it has 3 Se at 2.45 to 2.97 Å and 1 As at 2.94 Å, where As had 3 Se at 2.41 to 2.51 Å, and lies 1.1 Å off the site.", "The defect's own relaxation in DD-RSH-CAM gained 0.03 eV at +2, 0.04 eV at +1, 0.03 eV at 0, 0.04 eV at −1 and 0.07 eV at −2.", "The following capture's numbers are only for information, and aren't settled, since one of its two states isn't counted as stable. At a charge of 0 the defect can capture an electron from the conduction-band bottom, which frees 0.57 eV. The atoms then move, by 4.3 amu^½ Å in mass-weighted distance, and give 0.21 eV to phonons, so the emission peaks at 0.36 eV. Of that relaxation, 0.05 eV is the correction for the cell's size, mostly for the ions' polarisation beyond it. The motion and its forces are only those within the cell. By the forces that set off that motion, the phonons' mean energy is 19 meV, and so the Huang–Rhys factor is 11. That makes the band 0.15 eV wide at half its height in the cold, and 0.25 eV at 300 K. The two states' parabolas cross 0.15 eV up, which is the classical barrier to capture without light. Any error in DD-RSH-CAM's gap passes into these energies. This capture is at the level (0/−1), 0.37 eV above the valence-band top and 0.57 eV below the conduction-band bottom. That isn't among the levels above, since the state at a charge of −1 misses being stable by 0.10 eV where it comes nearest. In that state, with one unpaired electron and 69% of the atoms' spin on one Au and four Se, it has 5 Se at 2.67 to 2.94 Å, where As had 3 Se at 2.41 to 2.51 Å, and lies 0.5 Å off the site.", "Where Au has a partly filled d or f shell, its levels are less sure, since its starting structures and spins come from semilocal functionals, and a hybrid too can misplace such a shell. That near the valence-band top, and at so high a charge, (+2/+1) may not lie in the gap at all, given the error of the correction for the cell's size.", "The charge +1 is stable by only 0.04 eV, which is within this method's error, so it may not be stable at all."]}, "run_times": ["HSE06 single point, with a search for lower states, in our DFT code, 2 runs (50 atoms): 90 to 201 s each on 8 vCPUs (AMD EPYC, Intel Xeon).", "HSE06 relaxation, with a search for lower states, in our DFT code, 8 runs (50 atoms): 228 to 2,177 s each on 8 vCPUs (Intel Xeon).", "HSE06 band edges of the host in our DFT code, 2 runs (10 atoms): 59 to 85 s each on 16 vCPUs (Intel Xeon).", "HSE06 relaxation of the host's own cell in our DFT code (10 atoms): 69 s on 8 vCPUs (AMD EPYC).", "DD-RSH-CAM single point, with a search for lower states, in our DFT code, 2 runs (50 atoms): 426 to 677 s each on 8 vCPUs (Intel Xeon).", "DD-RSH-CAM relaxation, with a search for lower states, in our DFT code, 7 runs (50 atoms): 570 to 1,295 s each on 8 vCPUs (AMD EPYC, Intel Xeon).", "DD-RSH-CAM band edges of the host in our DFT code, 2 runs (10 atoms): 74 to 125 s each on 16 vCPUs (Intel Xeon).", "DD-RSH-CAM relaxation of the host's own cell in our DFT code (10 atoms): 66 s on 8 vCPUs (AMD EPYC).", "HSE06 single point of a reference in our DFT code, 2 runs (1 to 2 atoms): 9 to 73 s each on 8 vCPUs (AMD EPYC, Intel Xeon).", "r²SCAN+rVV10 single point, with a search for lower states, in our DFT code, 4 runs (50 atoms): 43 to 71 s each on 8 vCPUs (AMD EPYC, Intel Xeon).", "r²SCAN+rVV10 single point of a reference in our DFT code, 2 runs (1 to 2 atoms): 4 to 7 s each on 8 vCPUs (AMD EPYC, Intel Xeon)."]}